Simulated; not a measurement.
{"formula": "Bi2BrF5", "space_group": "Immm", "property": "orbital make-up of the electronic states", "method": {"name": "r²SCAN, with Löwdin's projections of the states", "program": "our DFT code", "known_error": "In our tests on 61 crystals, our DFT code and VASP agreed within 0.05 eV on a centre and 1 point on a share nine times in ten, but another choice of orbitals often changes a share by 10 to 60% of itself, and typically moves a centre by 0.1 eV, or by 0.3 for an early metal's d and 0.7 for a metal's p."}, "notes": ["Our DFT code projects the states on free atoms' orbitals, made orthogonal by Löwdin's method, and our own script averages over energy, so counts and shares are approximate.", "A shell's centre is the mean energy of the middle 80% of its filled states, over all its element's atoms, and its marks are the means around their 10% and 90% points. Its count includes its share of the bonds, so a formally empty shell has one too.", "What a shell has below the lowest energy that is counted, as in the 2s bands of N, O and F, is left out, so its count can be short.", "Energies are from the valence-band top, and states are counted down to −12 eV, or −17 for Bi 6s. A shell may have gaps between its marks, so its centre is a mean and needn't be a level. Weight in a distant band can pull a mark far out, and the centre too.", "The shares of the highest filled and the lowest empty state are means over any states that are degenerate with them. Those within 0.3 eV can differ, since a flatter band nearby can outweigh that state.", "The rest of the states lies in shells that aren't named, such as most elements' outer s, or in no orbital, as between the atoms.", "These states are calculated without spin–orbit coupling, which would split Bi 6p and Br 4p.", "The remaining notes are on the crystal's structure and ground state.", "Without spin–orbit coupling, the gap in r²SCAN of a compound of Pb, Bi or Po can be far wider than the real one, as it is in PbTe and Bi₂Te₃.", "With spin–orbit coupling a gap in r²SCAN is usually too narrow, so it needn't be nearer the real one than the gap without."], "values": {"filled_shells": {"Bi 6s": {"electrons_per_atom": 1.9, "centre_eV": -8.01, "lower_mark_eV": -10.1, "upper_mark_eV": -1.2}, "Bi 6p": {"electrons_per_atom": 1.0, "centre_eV": -4.31, "lower_mark_eV": -5.3, "upper_mark_eV": -1.7}, "Br 4p": {"electrons_per_atom": 5.5, "centre_eV": -0.54, "lower_mark_eV": -2.6, "upper_mark_eV": -0.1}, "F 2p": {"electrons_per_atom": 5.6, "centre_eV": -3.3, "lower_mark_eV": -5.2, "upper_mark_eV": -2.0}}, "shares_within_0.3_eV_of_the_valence_band_top_percent": {"Br 4p": 89, "F 2p": 8, "Bi 6s": 2, "Bi 6p": 1}, "shares_within_0.3_eV_of_the_conduction_band_bottom_percent": {"Bi 6p": 79, "F 2p": 6, "Br 4p": 1, "Bi 6s": 1, "the rest": 13}, "shares_of_the_highest_filled_state_percent": {"Br 4p": 92, "F 2p": 8}, "shares_of_the_lowest_empty_state_percent": {"Bi 6p": 83, "F 2p": 4, "Bi 6s": 1, "the rest": 11}}, "structure": {"cell": {"a": 3.9, "b": 7.196, "c": 9.411}, "sites": [["Bi", "4i", 0, 0, 0.2664], ["Br", "2b", 0, 0.5, 0.5], ["F", "2c", 0.5, 0.5, 0], ["F", "8l", 0, 0.3213, 0.1796]], "relaxed_in": "r²SCAN", "starting_structure": "a calculated one from the Alexandria database"}, "ground_state": {"method": "r²SCAN", "program": "our DFT code", "energy_above_hull_meV_per_atom": 34, "magnetic_order": "none"}, "run_times": {"this_property": ["Our DFT code, r²SCAN single point with density of states (8 atoms, 7×7×7 k-mesh, 16×16×16 k-mesh for the density of states): 42 s on 16 vCPUs (Intel Xeon)."]}}